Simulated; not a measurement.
{"formula": "PbTiO4", "space_group": "I4_1md", "property": "phonon spectrum", "method": {"name": "harmonic phonons by finite displacements in r²SCAN", "program": "Our DFT code for the forces and phonopy 4.13 for the dynamical matrices, with our own scripts for the force constants, their interpolation and the sums", "known_error": "In our tests of r²SCAN, 11 of 136 crystals with a measured structure had an imaginary mode, and in 7 crystals whose lowest mode was at 20i to 73i cm⁻¹, VASP's lay within 9 cm⁻¹ of it. Those tests had phonopy's usual interpolation, and not this one, which hasn't been tested against measurement. It's least sure for the softest sound waves, which it can make too stiff or too soft, above all in layers, chains or molecules."}, "notes": ["The force constants are from frozen waves at 4 distinct wavevectors, on a superlattice that is at least 11 Å across.", "The LO–TO splitting is from Born charges and ε∞ found by perturbation theory in our DFT code with r²SCAN.", "The zone's boundary is listed only where a wave doubles the cell.", "A negative frequency is an imaginary one.", "Wavevectors q are in the reciprocal axes of the conventional cell.", "The vibrations are calculated without spin–orbit coupling, which can shift them with such heavy atoms.", "The remaining notes are on the crystal's structure and ground state.", "The gap in r²SCAN is typically 20 to 30% too narrow, by our tests."], "caution": "Some of these results are doubtful; see the notes after them.", "values": {"has_imaginary_modes": true, "most_imaginary_frequency_cm-1": -57, "most_imaginary_at": "q = (1/2, 0, 1/2)", "highest_frequency_cm-1": 734, "optical_frequencies_at_gamma_cm-1": [-15, -15, 83, 83, 102, 116, 183, 183, 198, 198, 233, 239, 276, 304, 304, 343, 346, 371, 380, 380, 405, 426, 426, 442, 450, 460, 460, 524, 550, 550, 637, 651, 726], "frequencies_at_zone_boundary_cm-1": {"q = (1/2, 0, 1/2)": [-57, 52, 98, 101, 109, 143, 147, 163, 182, 194, 207, 209, 218, 243, 247, 271, 283, 301, 302, 323, 346, 372, 384, 389, 437, 438, 445, 458, 495, 515, 554, 565, 627, 646, 700, 721], "q = (0, 0, 1)": [-42, -42, 45, 45, 89, 89, 128, 128, 217, 217, 228, 228, 246, 246, 289, 289, 292, 292, 313, 313, 371, 371, 387, 387, 430, 430, 461, 461, 513, 513, 555, 555, 610, 610, 719, 719], "q = (1/2, 1/2, 0)": [61, 61, 87, 87, 103, 103, 149, 149, 189, 189, 220, 220, 236, 236, 267, 267, 314, 314, 335, 335, 360, 360, 412, 412, 417, 417, 458, 458, 493, 493, 572, 572, 607, 607, 724, 724]}, "dispersion_cm-1": {"(ζ, 0, 0)": {"ζ = 0": [-15, 0, 0, 0, 70, 83, 102, 116, 177, 183, 198, 198, 233, 239, 276, 303, 304, 343, 346, 348, 371, 380, 381, 405, 426, 442, 450, 460, 460, 480, 524, 550, 637, 651, 696, 726], "ζ = 1/2*": [37, 45, 62, 74, 96, 109, 115, 161, 162, 198, 220, 220, 238, 246, 259, 296, 297, 316, 335, 338, 350, 384, 388, 404, 423, 436, 439, 455, 495, 498, 555, 558, 614, 624, 708, 734], "ζ = 1": [-42, -42, 45, 45, 89, 89, 128, 128, 217, 217, 228, 228, 246, 246, 289, 289, 292, 292, 313, 313, 371, 371, 387, 387, 430, 430, 461, 461, 513, 513, 555, 555, 610, 610, 719, 719]}, "(ζ, ζ, 0)": {"ζ = 0": [-15, 0, 0, 0, 70, 83, 102, 116, 177, 183, 198, 198, 233, 239, 276, 303, 304, 343, 346, 348, 371, 380, 381, 405, 426, 442, 450, 460, 460, 480, 524, 550, 637, 651, 696, 726], "ζ = 1/4*": [50, 51, 65, 91, 100, 103, 108, 137, 162, 174, 210, 212, 242, 244, 276, 287, 288, 333, 337, 354, 365, 367, 397, 402, 425, 432, 446, 454, 482, 509, 529, 555, 628, 629, 711, 728], "ζ = 1/2": [61, 61, 87, 87, 103, 103, 149, 149, 189, 189, 220, 220, 236, 236, 267, 267, 314, 314, 335, 335, 360, 360, 412, 412, 417, 417, 458, 458, 493, 493, 572, 572, 607, 607, 724, 724]}, "(0, 0, ζ)": {"ζ = 0": [-15, -15, 0, 0, 0, 83, 83, 102, 116, 183, 183, 198, 198, 233, 239, 304, 304, 312, 343, 371, 380, 380, 405, 426, 426, 442, 450, 460, 460, 518, 550, 550, 620, 637, 716, 726], "ζ = 1/2*": [-41, -41, 55, 55, 146, 146, 149, 152, 162, 194, 194, 223, 223, 238, 254, 270, 289, 289, 302, 349, 367, 367, 368, 425, 427, 427, 466, 466, 491, 506, 548, 548, 619, 636, 711, 719], "ζ = 2/3*": [-45, -45, 56, 56, 137, 140, 147, 147, 187, 210, 210, 228, 228, 239, 264, 280, 294, 294, 301, 332, 364, 364, 364, 410, 431, 431, 465, 465, 503, 504, 551, 551, 615, 628, 712, 718], "ζ = 1": [-42, -42, 45, 45, 89, 89, 128, 128, 217, 217, 228, 228, 246, 246, 289, 289, 292, 292, 313, 313, 371, 371, 387, 387, 430, 430, 461, 461, 513, 513, 555, 555, 610, 610, 719, 719]}}, "density_of_states": {"bin_width_cm-1": 40, "percent_of_modes": [1, 6, 7, 7, 6, 8, 7, 8, 6, 7, 8, 6, 5, 3, 2, 5, 1, 4, 2], "percent_imaginary": 0.8}, "mean_frequency_cm-1": null, "zero_point_energy_meV_per_atom": null, "vibrational_entropy_J_per_K_mol_atoms": null, "isochoric_heat_capacity_J_per_K_mol_atoms": null}, "structure": {"cell": {"a": 6.745, "c": 6.41}, "sites": [["Pb", "4a", 0, 0, 0], ["Ti", "4a", 0, 0, 0.4947], ["O", "8b", 0, 0.3021, 0.5214], ["O", "8b", 0, 0.3105, 0.9758]], "relaxed_in": "r²SCAN", "starting_structure": "a calculated one from the Alexandria database"}, "ground_state": {"method": "r²SCAN", "program": "our DFT code", "energy_above_hull_meV_per_atom": 75, "magnetic_order": "none"}, "notes_on_the_results": {"notes": ["For the interpolation, each force constant, apart from the dipoles' part, which is summed by Ewald's method, is shared among its pair's periodic images, with weights that fall as the seventh power of their distance, and the shares are then adjusted to meet Born and Huang's conditions of rotational invariance and zero stress. That leaves the modes at the superlattice's own wavevectors as they were calculated.", "There are imaginary modes at 3 of the 4 wavevectors that were calculated. The lowest calculated mode is 57i cm⁻¹ at q = (1/2, 0, 1/2). It has 79% of its kinetic energy on Ti and 19% on Pb, and moves the atoms mostly perpendicular to c. Ti moves furthest. So the crystal would distort at 0 K, unless zero-point motion prevents it. Heat can make such a structure stable, which harmonic phonons can't show.", "The optical frequencies at Γ are without the shift of the longitudinal modes, which takes none above the highest.", "The sums over the modes don't count as values, since they need every mode to be real. With every imaginary mode, which is 0.8% of all, taken as a real one of the same size, the sums over the zone give a mean frequency of 331 cm⁻¹, a zero-point energy of 61.6 meV per atom, and at 298 K an entropy of 21.6 and a heat capacity of 19.7 J/(K·mol of atoms). The lowest gap in the spectrum runs from 572 to 605 cm⁻¹.", "The dispersion's lines are in the reciprocal axes of the conventional cell, and run from Γ up to the wave that doubles the primitive cell. A point with * is interpolated, which is least sure for the lowest branches, and can make a real mode imaginary, or an imaginary one real. At ζ = 0 the longitudinal modes have their shift for that direction."]}, "run_times": {"this_property": ["Our DFT code, r²SCAN single point (12 atoms, 6×6×6 k-mesh): 14 s on 4 vCPUs (AMD EPYC).", "Our DFT code, r²SCAN single point, 49 runs: from 11 s (12 atoms, 6×6×6 k-mesh) to 23 s (24 atoms, 108 k-points) on 16 vCPUs (AMD EPYC), summing to 15 min.", "Our DFT code, r²SCAN DFPT permittivity and Born charges with their ground state (12 atoms, 5×5×5 k-mesh, further k-points of its own for the field's response): 19 s on 16 vCPUs (AMD EPYC).", "phonopy, phonon spectrum and thermal properties from given force constants (12 atoms): 3 s on 4 vCPUs (AMD EPYC).", "phonopy, phonon spectrum and thermal properties from given force constants (12 atoms): 9 s on 1 vCPU (Intel Xeon).", "phonopy, phonon density of states from given force constants (12 atoms): 3 s on 1 vCPU (Intel Xeon).", "phonopy, phonon dispersion from given force constants (12 atoms): 1 s on 1 vCPU (Intel Xeon).", "Together these used 4.0 vCPU-hours."]}}